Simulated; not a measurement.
{"formula": "Cs2AgAuCl6", "space_group": "I4/mmm", "property": "large polarons", "method": {"name": "r²SCAN+rVV10, by Fröhlich's model and Feynman's solution of it, from the band masses, the Born charges and the vibrations at Γ, with the response to a field in r²SCAN", "program": "dft", "known_error": "In our tests on six simple semiconductors and halides, the electrons' coupling lay within 20% of the value that follows from measurements in five (listed by Devreese, arXiv:cond-mat/0004497) and was half of it in CuCl (whose measured phonon we took from memory), and holes, edges of d or f bands and compounds of Pb, Bi or Po weren't tested."}, "notes": ["Spin–orbit coupling is left out. Where an edge is made of the levels of Au, other than s levels, it can change that carrier's mass severalfold, and the other values change with the mass.", "Masses are in electron masses, at the polar phonons' energy from each band edge, and α is the Fröhlich coupling. The model leaves out short-range forces, which can trap a carrier whatever its α.", "Here k is in the reciprocal vectors of the cell that is given.", "The remaining notes are on the crystal's structure and ground state.", "r²SCAN+rVV10 puts Cu's and Ag's filled d levels too high, so such a compound's gap is typically 1 to 2 eV too narrow, and can close."], "caution": "Some of these results are doubtful; see the notes after them.", "values": {"electron_frohlich_coupling": null, "electron_polaron_binding_meV": null, "electron_polaron_mass_m_e": null, "hole_frohlich_coupling": 0.788, "hole_polaron_binding_meV": 10, "hole_polaron_mass_m_e": 0.48, "mean_longitudinal_polar_phonon_meV": 13}, "structure": {"cell": {"a": 7.199, "c": 10.977}, "sites": [["Cs", "4d", 0, 0.5, 0.25], ["Ag", "2a", 0, 0, 0], ["Au", "2b", 0, 0, 0.5], ["Cl", "4e", 0, 0, 0.2188], ["Cl", "8h", 0.2698, 0.2698, 0]], "relaxed_in": "r²SCAN+rVV10", "starting_structure": "a measured one from the Crystallography Open Database"}, "ground_state": {"method": "r²SCAN+rVV10", "program": "dft", "energy_above_hull_meV_per_atom": 0, "magnetic_order": "none"}, "notes_on_the_results": {"notes": ["ε∞ is 8.82 and ε₀ is 11.7, and 1/ε∞ − 1/ε₀, as a mean over directions, is 0.0340. The longitudinal polar modes that screen most lie between 7 and 37 meV. One mean stands for them only roughly.", "Electrons, at a point near k = (0.5, 0, 0): the conductivity mass is 0.34, and α uses ⟨√m⟩² = 0.49. Summed over the polar modes, α is 1.12, and with a mean phonon of 13 meV the length √(ħ/2mω) is 24.5 Å. The polaron is bound by 14.7 meV, and its mass is 0.47. With the band's anisotropy, the coupling adds to the polaron's mass, to first order, as α = 1.64 would in a round band. By direction and band, the masses run from about 0.15 to 130 or more, so one mass stands for them only roughly. The band is no ellipsoid, and by a rough estimate its warping could change the polaron's mass by a tenth to a fifth. None of these numbers for the electrons counts as a value, since in some directions their band turns back short of the energy at which its mass is fitted, so that the fitted masses jump from one direction to the next.", "Holes, at a point near k = (0.28, 0, 0): the conductivity mass is 0.41, and α uses ⟨√m⟩² = 0.49. Summed over the polar modes, α is 0.79, and with a mean phonon of 13 meV the length √(ħ/2mω) is 24.5 Å. The polaron is bound by 10.3 meV, and its mass is 0.48. By direction and band, the masses run from about 0.32 to 1.0 or more, so one mass stands for them only roughly.", "Each band within 0.12 eV of an edge is calculated out to 0.4 Å⁻¹ from it, and interpolated smoothly between the calculated directions. The conductivity mass is from the carriers' mean squared speed in those bands, by Boltzmann's weights. Their kT is set to two fifths of the phonons' energy, so that a parabolic band's current would be carried at that energy.", "For the coupling and the range of masses, a band is taken as a parabola in each direction, which understates α and the polaron's mass where it flattens further out. Where it doesn't reach the phonons' energy, the parabola is fitted where it comes nearest to that, and is rough. In the coupling, a split-off band counts by its Boltzmann factor at 300 K, or is left out if it's over 0.04 eV away and flat in some direction. A polaron's mass is the conductivity mass times the factor that Feynman's whole solution gives for the ellipsoid that best fits its band.", "With so narrow a calculated gap, ε∞ and a light band's mass can be far off, and the polarons' values with them.", "The remaining notes are on the crystal's structure and ground state.", "Its volume ends 5% smaller than in the measured structure from which it began, which is beyond the usual error.", "Learned potentials relaxed some other structures of this formula and put them higher, and DFT didn't calculate them, so one may still be lower."]}, "run_times": {"this_property": ["r²SCAN+rVV10 finite-difference Γ-point phonons with their ground state (10 atoms, 128 k-points): 56 s on 16 vCPUs (AMD EPYC).", "r²SCAN DFPT permittivity and Born charges with their ground state (10 atoms, 128 k-points, 432-point k-mesh for the density and further k-points of its own for the field's response): 51 s on 16 vCPUs (AMD EPYC).", "r²SCAN+rVV10 single point with band energies, 2 runs (10 atoms, 75 k-points): 9 s (bands at 98 k-points) and 11 s (bands at 99 k-points) on 16 vCPUs (AMD EPYC).", "r²SCAN+rVV10 single point with band energies (10 atoms, 75 k-points, bands at 1 k-point): 7 s on 4 vCPUs (AMD EPYC).", "r²SCAN+rVV10 single point with band energies (10 atoms, 75 k-points, bands at 169 k-points): 54 s on 4 vCPUs (Intel Xeon).", "Together these used 38 vCPU-minutes."]}}